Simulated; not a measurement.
{"formula": "LaFe4Al8", "space_group": "I4/mmm", "property": "Raman spectrum", "method": {"name": "harmonic modes at Γ, from force constants by displacements in r²SCAN", "program": "The DFT code, with our own scripts for the modes and their symmetries", "known_error": "In our tests on 8 metals, half of 23 measured Raman lines were met within 2.1%, but three were 13 to 15% off."}, "notes": ["The lines' areas aren't calculated.", "The magnetic order has less symmetry than the atoms, and the modes are averaged over its domains, so any splitting that it causes is left out.", "Scattering by magnons is left out.", "The k-points can move a metal's low modes far: in our tests a denser mesh raised one by half in one metal, and made a large imaginary one real in another.", "The remaining notes are on the crystal's structure and ground state.", "r²SCAN can give a metal moments that are too large, or that the real one lacks, and can choose the wrong order."], "caution": "Some of these results are doubtful; see the notes after them.", "structure": {"cell": {"a": 8.901, "c": 5.015}, "sites": [["La", "2a", 0, 0, 0], ["Fe", "8f", 0.25, 0.25, 0.25], ["Al", "8i", 0.3468, 0, 0], ["Al", "8j", 0.2712, 0.5, 0]], "relaxed_in": "r²SCAN", "starting_structure": "a calculated one from the Materials Project"}, "values": {"lines_allowed_by_symmetry": 8, "strongest_line_cm-1": null, "strongest_line_percent_of_area": null, "strongest_line_efficiency_1e-9_per_cm_per_sr": null, "total_efficiency_1e-9_per_cm_per_sr": null, "lines": [{"frequency_cm-1": 172, "symmetry": "Eg", "kinetic_energy_and_motion": "Al 100%"}, {"frequency_cm-1": 218, "symmetry": "B1g", "kinetic_energy_and_motion": "Al 100%"}, {"frequency_cm-1": 232, "symmetry": "B2g", "kinetic_energy_and_motion": "Al 100%"}, {"frequency_cm-1": 259, "symmetry": "A1g", "kinetic_energy_and_motion": "Al 100%"}, {"frequency_cm-1": 305, "symmetry": "B2g", "kinetic_energy_and_motion": "Al 100%"}, {"frequency_cm-1": 321, "symmetry": "B1g", "kinetic_energy_and_motion": "Al 100%"}, {"frequency_cm-1": 322, "symmetry": "A1g", "kinetic_energy_and_motion": "Al 100%"}, {"frequency_cm-1": 333, "symmetry": "Eg", "kinetic_energy_and_motion": "Al 100%"}], "optical_modes_by_where_symmetry_allows_them": {"Raman": "2A1g + 2B1g + 2B2g + 2Eg", "infrared": "4A2u + 7Eu", "neither Raman nor infrared": "A1u + 2A2g + 2B1u + 3B2u"}}, "ground_state": {"method": "r²SCAN", "program": "dft", "energy_above_hull_meV_per_atom": 0, "magnetic_order": "antiferromagnetic"}, "notes_on_the_results": {"notes": ["In r²SCAN the crystal has no gap, so any laser would be in resonance.", "A separate calculation of its harmonic spectrum, by frozen waves, found no imaginary mode at its own wavevectors."]}, "run_times": {"this_property": ["r²SCAN finite-difference Γ-point phonons with their ground state (26 atoms, 224 k-points, spin-polarised): 62 min on 16 vCPUs (AMD EPYC)."]}}